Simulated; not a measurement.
{"formula": "RbCuPtCl6", "space_group": "P312", "property": "band gap", "method": {"name": "HSE06, without phonons or spin–orbit coupling, but for the values that name the coupling", "program": "dft", "known_error": "We have no test on such crystals, and in our tests on nine compounds of Pd, Pt or Ir without moments, none an oxide, fluoride or chloride, HSE06 missed the measured gap by 0.3 eV on average, either way."}, "notes": ["HSE06's band edges were sought on its k-mesh, at points where the ground state's bands lie at or near their edges, and where its own levels pointed to a narrower gap. So a place that symmetry doesn't fix is usually taken from those bands, and is only rough.", "The change that spin–orbit coupling makes to the gap is from HSE06 made self-consistent with it.", "Coordinates of k are in the reciprocal axes of the conventional cell.", "The remaining notes are on the crystal's structure and ground state.", "r²SCAN binds monovalent Cu in halides too weakly against divalent Cu and the metal, by 0.3 to 0.5 eV for each Cu atom in our tests against measurement. So it makes the real CuCl, CuBr and CuI unstable, and halides with less Cu too stable."], "structure": {"cell": {"a": 6.34, "c": 7.156}, "sites": [["Rb", "1a", 0, 0, 0], ["Cu", "1d", "1/3", "2/3", 0.5], ["Pt", "1f", "2/3", "1/3", 0.5], ["Cl", "6l", 0.3748, 0.0178, 0.6855]], "relaxed_in": "r²SCAN+rVV10", "starting_structure": "a calculated one from the Alexandria database"}, "values": {"band_gap_eV": 1.43, "gap_type": "indirect", "valence_top_at": "near k = (0, 0, 0.1)", "conduction_bottom_at": "near k = (0.67, −0.33, 0.25)", "least_direct_gap_eV": 1.48, "least_direct_gap_at": "near k = (0.67, −0.33, 0.08)", "band_gap_with_spin_orbit_eV": 1.44, "least_direct_gap_with_spin_orbit_eV": 1.49}, "ground_state": {"method": "r²SCAN+rVV10", "program": "dft", "energy_above_hull_meV_per_atom": 116, "band_gap_eV": 0.37, "band_gap_with_spin_orbit_eV": 0.36, "magnetic_order": "none"}, "notes_on_the_results": {"notes": ["The coupling changes the ground state's gap by at most a third, and on average narrows its direct gaps by under a third of the least one, so the bands are taken not to be inverted by it."]}, "run_times": {"this_property": ["HSE06 single point with band energies, 2 runs (9 atoms): 23 s (81 k-points, bands at 9 k-points) and 35 s (48 k-points, bands at 8 k-points) on 16 vCPUs.", "HSE06+SOC single point with band energies (9 atoms, 48 k-points, bands at 4 k-points): 6.8 min on 16 vCPUs (Intel Xeon).", "Together these used 2.1 vCPU-hours."]}}